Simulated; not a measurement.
{"property": "core-level binding energies and their shifts (XPS)", "surface": "bare α-Al₂O₃(0001)", "species": "InMe3 (trimethylindium), after a reaction on the surface. It is split into CH3In (bonded to the surface's O) and 2 × CH3 (bonded to the surface's Al). Within the adsorbate 2 In–C bonds opened. Within the slab 2 Al–O bonds formed.", "structure_from": "r²SCAN+rVV10 in our DFT code relaxed it, after a search with a learned potential. That search was for the whole adsorbate and met this product on the way, so other products may lie lower, and the barrier to it wasn't calculated. In that functional it lies at -3.33 eV from the clean slab and the free adsorbate.", "series": ["Core levels of the products of the adsorption of the compounds MMe3 on bare α-Al₂O₃(0001), changing the central atom M", "Core levels of the products of the adsorption of InMe3 on bare oxides, changing the oxide", "Core levels of the products of the adsorption of InMe3 on bare Al₂O₃, changing its form and face", "Core levels of the products of the adsorption of InMe3 on α-Al₂O₃(0001), changing how the surface is ended"], "slab": "The slab was cut from the bulk crystal, with 4 Al–O₃–Al layers, of which the lowest is held. Its back is bare and relaxed. Here its cell has 56 Al, 84 O, In, 3 C and 9 H in all, on 1.37 nm², which makes 0.73 of the added species per nm².", "definition": "A binding energy is the energy that takes one electron out of that atom's core shell, with the other electrons relaxed and the nuclei held, as in the main line of an X-ray photoelectron spectrum (XPS). It counts from the clean face's vacuum level, with the substrate's own lines held where they are on the clean face, as spectra are aligned in practice. A measured spectrum counts from the sample's Fermi level, and so lies several eV lower, so it's the distances between the lines here, the substrate's included, that compare with one. A shift is this line less the other, so that a positive one is a higher binding energy. Its initial-state part is the change in the depth of the shell's Kohn–Sham level without a hole, and its final-state part is the rest, which is negative where the hole is better screened. Satellites, multiplets and vibrations are left out.", "method": "Plane-wave PAW DFT in VASP 6.6.1, in r²SCAN, HSE06 and PBEsol, all on that one structure, with a cutoff of 450 eV, real-space projectors, Gaussian smearing of 0.05 eV, the Γ point, and the Coulomb kernel cut off across the vacuum. The PAW files are Al_GW, O, In_d, C and H. Each energy is the difference of two self-consistent total energies, with and without the hole (ΔSCF). The hole is spherical and has no spin, and the rest of the core is frozen. The runs have no spin. The electron leaves the slab. Our own classical correction turns the thin slab, with a hole in every cell, into a thick solid with one hole. It treats the hole as a charge in a layered dielectric (after Komsa and Pasquarello, Phys. Rev. Lett. 110, 095505, 2013), whose permittivity is the slab's own answer to a field in r²SCAN. With a hole the bands' fillings are held, with few or no empty bands, so VASP's warnings of too few bands and of their order are expected. The energy is minimised until a step gains under 3 meV, or for at most 16 steps (twice, if those still gain over 30), in PBEsol from the ground state's orbitals, and then in each other functional from the last one's. That aims at the state which grows out of the ground state, though where the hole pulls an empty level down, electrons can drift into it. Charges are Bader's, from critic2, and count the hole's own. They're only a rough guide to a shift, since a hole makes its atom's basin swell, and the border between two atoms of one element moves easily. So a species' gain of Bader electrons overstates what the hole draws from the slab, most of all where its atom is bonded to the surface. A bond here is a distance within about 0.4 Å of the sum of two covalent radii.", "scale": "The calculation gives only differences, so each functional is made to match one measured line of each element, which no shift depends on: In 3d5/2 at 443.9 eV from the Fermi level in indium (as given by the X-Ray Data Booklet), with HSE06 made to match r²SCAN on InMe3 gas instead; C 1s at 290.84 eV in CH4 gas (as given by Wang and Chong, 2025); O 1s at 539.9 eV in H2O gas (as given by Ozaki et al., 2016); Al 2p3/2 at 72.7 eV from the Fermi level in aluminium (as given by Preobrajenski et al., 2021), with HSE06 made to match r²SCAN on AlCl3 gas instead. ", "known_errors": "Our lab check was on OH, water and small molecules on oxides, half of them on TiO₂. r²SCAN missed 14 measured shifts between two lines of one element in one sample by 0.30 eV on average, or 11% of their mean size (HSE06 by 0.31 eV and PBEsol by 0.29 eV), and by 1.1 at most, and had the right sign in 14 of the 14 of 0.2 eV or more. It missed 4 distances between lines of unlike elements by 0.34 eV on average, or 0.16% (HSE06 by 0.26 eV and PBEsol by 0.53 eV), and by 0.5 at most. That met our own marks. It had no case like this one, with such a species on this sort of substrate, so these values' errors may be larger. The scale of In and Al is set in a metallic crystal, and carries over to other materials less well. On such scales r²SCAN's binding energies of gases were off from measurements by -0.1 to +0.1 eV for Sn, -1.2 to -0.3 eV for Ti, -1.1 to -0.3 eV for Cr, +0.3 to +0.4 eV for Fe and +0.2 to +0.9 eV for Co (at most 0.3%), and no other element was tested. A distance between such a line and another element's has that error too, and shifts between like compounds should be surer. On the molecules by which we chose the PAW files, r²SCAN's shifts differed on average from those of all-electron PySCF, whose whole core relaxes, by 0.04 eV for In (2%; 3 molecules; 0.08 eV in the final-state part alone), 0.05 eV for C (1%; 10 molecules; 0.03 eV in the final-state part alone), 0.03 eV for O (2%; 8 molecules; 0.05 eV in the final-state part alone) and 0.15 eV for Al (6%; 6 molecules; 0.09 eV in the final-state part alone). In tests on a few insulators and semiconductors, a line moved by 0.03 eV on average and 0.16 at most with the holes twice as far apart, at the same coverage (21 holes, in PBEsol); by 0.03 eV on average and 0.10 at most with a thicker slab (9 holes, in PBEsol); by 0.01 eV on average and 0.08 at most with a finer k-mesh (15 holes, in PBEsol); by 0.03 eV on average and 0.13 at most with a cutoff of 600 eV and exact projectors (9 holes, in r²SCAN). Between our thin slabs of one compound, the distance of the substrate's own lines from each other varies by up to about 0.4 eV (0.7 in SrTiO₃). No shift of a surface species from a free molecule was checked against measurements, and such a one also has the error of the face's vacuum level. The lines are for this coverage, and include the field of the species in the other cells. In three PBEsol tests outside metals, a quarter of the coverage moved a line by 0.14 to 0.37 eV, or 14 to 27% of the species' change to the vacuum level. A line also depends on its structure: bonds 0.02 Å shorter moved one molecule's Hf 4f by 0.22 eV.", "substrate": {"about": "Its own lines are of a hole on one atom near the clean slab's middle, which is only 3 Å under its outermost atoms, moved by their initial-state shifts to the mean of that element's atoms there.", "binding_energy_eV": {"Al 2p3/2": {"r²SCAN": 78.69, "HSE06": 78.57, "PBEsol": 78.47}, "O 1s": {"r²SCAN": 535.34, "HSE06": 535.24, "PBEsol": 535.46}}, "electronic_permittivity_in_the_slab's_middle_in_r²SCAN": 3.2, "change_of_the_vacuum_level_from_the_clean_face's_in_r²SCAN_eV": 0.14}, "lines": [{"line": "In 3d5/2", "atom": "In1", "which_is": "In in CH3In, bonded to C, and to 3 O of the surface", "atoms_like_it_with_itself": 1, "bond_lengths_ang": {"C": [2.12], "surface O": [2.15, 2.17, 2.2]}, "height_over_the_clean_face's_outermost_heavy_atom_ang": 1.5, "binding_energy_eV": {"r²SCAN": 450.29, "HSE06": 450.31, "PBEsol": 450.18}, "shifts": [{"from": "free InMe3's In bonded to 3 C", "eV": {"r²SCAN": -0.2, "HSE06": -0.18, "PBEsol": -0.33}, "initial-state_part_in_r²SCAN_eV": 0.79, "final-state_part_in_r²SCAN_eV": -0.99}], "in_r²SCAN": {"bader_charge_without_and_with_the_hole_e": [1.61, 2.0], "species'_gain_of_bader_electrons_with_the_hole": 0.28, "correction_for_the_hole's_images_already_included_eV": 2.42}}, {"line": "C 1s", "atom": "C2", "which_is": "C in CH3, bonded to 3 H, and to Al of the surface", "atoms_like_it_with_itself": 2, "bond_lengths_ang": {"H": [1.09, 1.1, 1.1], "surface Al": [1.98]}, "height_over_the_clean_face's_outermost_heavy_atom_ang": 2.5, "binding_energy_eV": {"r²SCAN": 288.28, "HSE06": 288.31, "PBEsol": 288.4}, "shifts": [{"from": "free InMe3's C bonded to 3 H and In", "eV": {"r²SCAN": -1.07, "HSE06": -1.07, "PBEsol": -1.07}, "initial-state_part_in_r²SCAN_eV": -0.54, "final-state_part_in_r²SCAN_eV": -0.53}], "in_r²SCAN": {"bader_charge_without_and_with_the_hole_e": [-0.67, -1.34], "species'_gain_of_bader_electrons_with_the_hole": 0.18, "range_of_the_like_atoms'_initial-state_shifts_from_this_one_eV": [0.0, 0.2], "correction_for_the_hole's_images_already_included_eV": 2.54}}, {"line": "C 1s", "atom": "C3", "which_is": "C in CH3In, bonded to 3 H and In", "atoms_like_it_with_itself": 1, "bond_lengths_ang": {"H": [1.09, 1.09, 1.09], "In": [2.12]}, "height_over_the_clean_face's_outermost_heavy_atom_ang": 3.3, "binding_energy_eV": {"r²SCAN": 289.21, "HSE06": 289.27, "PBEsol": 289.33}, "shifts": [{"from": "free InMe3's C bonded to 3 H and In", "eV": {"r²SCAN": -0.14, "HSE06": -0.12, "PBEsol": -0.14}, "initial-state_part_in_r²SCAN_eV": 0.8, "final-state_part_in_r²SCAN_eV": -0.94}], "in_r²SCAN": {"bader_charge_without_and_with_the_hole_e": [-0.36, -1.2], "species'_gain_of_bader_electrons_with_the_hole": 0.21, "correction_for_the_hole's_images_already_included_eV": 2.6}}, {"line": "O 1s", "atom": "O4", "which_is": "surface O bonded to 3 Al, and to In of the species", "atoms_like_it_with_itself": 3, "bond_lengths_ang": {"Al": [1.78, 1.84, 1.98], "species In": [2.17]}, "height_over_the_clean_face's_outermost_heavy_atom_ang": -0.2, "binding_energy_eV": {"r²SCAN": 535.84, "HSE06": 535.78, "PBEsol": 535.96}, "shifts": [{"from": "the substrate's own line", "eV": {"r²SCAN": 0.5, "HSE06": 0.54, "PBEsol": 0.49}, "initial-state_part_in_r²SCAN_eV": 0.42, "final-state_part_in_r²SCAN_eV": 0.08}], "in_r²SCAN": {"bader_charge_without_and_with_the_hole_e": [-1.6, -0.94], "range_of_the_like_atoms'_initial-state_shifts_from_this_one_eV": [-0.06, 0.04], "correction_for_the_hole's_images_already_included_eV": 2.23}}, {"line": "Al 2p3/2", "atom": "Al5", "which_is": "surface Al bonded to 3 O, and to C of the species", "atoms_like_it_with_itself": 2, "bond_lengths_ang": {"O": [1.73, 1.75, 1.84], "species C": [1.98]}, "height_over_the_clean_face's_outermost_heavy_atom_ang": 0.5, "binding_energy_eV": {"r²SCAN": 77.75, "HSE06": 77.67, "PBEsol": 77.68}, "shifts": [{"from": "the substrate's own line", "eV": {"r²SCAN": -0.95, "HSE06": -0.9, "PBEsol": -0.8}, "initial-state_part_in_r²SCAN_eV": -1.17, "final-state_part_in_r²SCAN_eV": 0.22}], "in_r²SCAN": {"bader_charge_without_and_with_the_hole_e": [2.44, 2.81], "correction_for_the_hole's_images_already_included_eV": 2.31}}, {"line": "O 1s", "atom": "O6", "which_is": "surface O bonded to 5 Al", "atoms_like_it_with_itself": 2, "bond_lengths_ang": {"Al": [1.87, 1.96, 2.03, 2.09, 2.13]}, "height_over_the_clean_face's_outermost_heavy_atom_ang": -2.2, "binding_energy_eV": {"r²SCAN": 535.71, "HSE06": 535.61, "PBEsol": 535.82}, "shifts": [{"from": "the substrate's own line", "eV": {"r²SCAN": 0.37, "HSE06": 0.38, "PBEsol": 0.36}, "initial-state_part_in_r²SCAN_eV": 0.43, "final-state_part_in_r²SCAN_eV": -0.06}], "in_r²SCAN": {"bader_charge_without_and_with_the_hole_e": [-1.7, -0.99], "range_of_the_like_atoms'_initial-state_shifts_from_this_one_eV": [0.0, 0.06], "correction_for_the_hole's_images_already_included_eV": 2.1}}, {"line": "Al 2p3/2", "atom": "Al7", "which_is": "surface Al bonded to 5 O", "atoms_like_it_with_itself": 1, "bond_lengths_ang": {"O": [1.72, 1.73, 1.78, 2.13, 2.14]}, "height_over_the_clean_face's_outermost_heavy_atom_ang": -0.7, "binding_energy_eV": {"r²SCAN": 78.54, "HSE06": 78.45, "PBEsol": 78.35}, "shifts": [{"from": "the substrate's own line", "eV": {"r²SCAN": -0.15, "HSE06": -0.12, "PBEsol": -0.13}, "initial-state_part_in_r²SCAN_eV": -0.3, "final-state_part_in_r²SCAN_eV": 0.15}], "in_r²SCAN": {"bader_charge_without_and_with_the_hole_e": [2.48, 2.91], "correction_for_the_hole's_images_already_included_eV": 2.17}}], "agreement_of_the_functionals": {"shifts_whose_sign_they_agree_on": 7, "shifts_whose_sign_they_disagree_on": 0, "their_mean_span": "0.06 eV, or 13% of the shifts' mean size"}, "clean_face's_top_atoms'_binding_energies_in_r²SCAN_eV": ["Al bonded to 3 O, 0.0 Å deep: 79.04", "O bonded to 3 Al, 0.1 Å deep: 535.48", "Al bonded to 6 O, 1.0 Å deep: 78.19", "Al bonded to 6 O, 1.3 Å deep: 78.65"], "structure": {"about": "In Å, with z along the outward normal. The atoms with lines are numbered, and the rest of the species and the slab's nearest atoms follow.", "cell_ang": [[12.576, 0.0, 0.0], [-6.288, 10.891, 0.0], [0.0, 0.0, 21.0]], "atoms": ["In1 0.00 0.00 0.00", "C2 2.75 0.50 1.04", "C3 -0.64 0.74 1.88", "O4 -0.15 1.41 -1.63", "Al5 2.89 0.50 -0.94", "O6 -3.11 2.60 -3.67", "Al7 -1.72 2.08 -2.14", "H -1.71 0.56 1.97", "H -0.44 1.81 1.90", "H -0.10 0.23 2.68", "C -0.60 -2.60 1.00", "H -1.43 -2.17 1.57", "H 0.34 -2.26 1.46", "H -0.60 -3.68 1.21", "H 2.16 1.29 1.52", "H 2.50 -0.45 1.54", "H 3.79 0.70 1.33", "O -1.96 3.70 -1.61", "O 4.35 -0.10 -1.63", "O -2.93 0.96 -1.63", "O 2.55 2.07 -1.64", "Al 1.06 2.53 -2.45", "O 1.49 -0.52 -1.54", "Al -1.68 2.03 -4.74", "Al -4.39 1.48 -2.70", "Al 0.15 -0.06 -2.91", "Al -0.78 -2.73 -0.98", "Al -3.49 4.15 -2.41", "Al -3.48 4.14 -5.03", "O -0.48 2.96 -3.64", "O -1.01 -1.03 -1.60", "O -1.45 0.46 -3.72", "O -4.61 3.00 -1.60", "O -2.37 5.09 -3.75", "O 1.29 1.11 -3.79", "O -4.86 4.57 -3.74", "O -1.97 3.48 -5.93", "O 0.63 4.06 -1.60", "O -2.79 1.05 -5.94", "Al -0.80 4.66 -2.69", "O -4.74 3.10 -5.92"]}, "run_times": ["the ground state of a slab in VASP, in PBEsol and then r²SCAN and then HSE06, with its answer to a field (153 atoms): 1,573 s on 16 vCPUs (AMD EPYC).", "a core hole of a slab in VASP, in PBEsol and then r²SCAN and then HSE06, 7 runs (153 atoms): 971 to 1,372 s each on 16 vCPUs (AMD EPYC)."]}